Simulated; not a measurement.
{"formula": "K3NaSi4", "space_group": "P2_1/c", "property": "large polarons", "method": {"name": "r²SCAN, by Fröhlich's model and Feynman's solution of it, from the band masses, the Born charges and the vibrations at Γ", "program": "dft", "known_error": "In our tests on six simple semiconductors and halides, the electrons' coupling lay within 20% of the value that follows from measurements in five (listed by Devreese, arXiv:cond-mat/0004497) and was half of it in CuCl (whose measured phonon we took from memory), and holes, edges of d or f bands and compounds of Pb, Bi or Po weren't tested."}, "notes": ["Masses are in electron masses, at the polar phonons' energy from each band edge, and α is the Fröhlich coupling. The model leaves out short-range forces, which can trap a carrier whatever its α.", "Here k is in the reciprocal vectors of the cell that is given.", "The remaining notes are on the crystal's structure and ground state.", "The gap in r²SCAN is typically 20 to 30% too narrow, by our tests."], "caution": "Some of these results are doubtful; see the notes after them.", "values": {"electron_frohlich_coupling": 1.82, "electron_polaron_binding_meV": 34, "electron_polaron_mass_m_e": 1.1, "hole_frohlich_coupling": 3.14, "hole_polaron_binding_meV": 61, "hole_polaron_mass_m_e": null, "mean_longitudinal_polar_phonon_meV": 18}, "structure": {"cell": {"a": 6.713, "b": 13.811, "c": 11.6, "beta": 114.02}, "sites": [["K", "4e", 0.1264, 0.1432, 0.0697], ["K", "4e", 0.2662, 0.5234, 0.2355], ["K", "4e", 0.2851, 0.1131, 0.4749], ["Na", "4e", 0.4327, 0.7162, 0.6284], ["Si", "4e", 0.0756, 0.1929, 0.7681], ["Si", "4e", 0.1529, 0.6289, 0.9366], ["Si", "4e", 0.2199, 0.5847, 0.7549], ["Si", "4e", 0.2895, 0.7499, 0.8384]], "relaxed_in": "r²SCAN", "starting_structure": "a calculated one from the Materials Cloud three-dimensional crystals database, as copied in the data set Massive Atomic Diversity"}, "ground_state": {"method": "r²SCAN", "program": "dft", "energy_above_hull_meV_per_atom": 0, "magnetic_order": "none"}, "notes_on_the_results": {"notes": ["ε∞ is 5.53 and ε₀ is 9.84, and 1/ε∞ − 1/ε₀, as a mean over directions, is 0.0787. The longitudinal polar modes that screen most lie between 8 and 26 meV. One mean stands for them only roughly.", "Electrons, at a point near k = (0.06, 0, −0.28): the conductivity mass is 0.73, and α uses ⟨√m⟩² = 0.70. Summed over the polar modes, α is 1.82, and with a mean phonon of 18 meV the length √(ħ/2mω) is 17.2 Å. The polaron is bound by 34.4 meV, and its mass is 1.1. At 0.15 Å⁻¹ from this edge the band is still within 0.02 eV of it, where even the heaviest fitted mass would put it 0.08 eV away. So the band is flatter along that way than the model takes it to be, or has another valley there, and these carriers' values are rough.", "Holes, at the zone-boundary point k = (0.5, 0, 0): the conductivity mass is 1.3, and α uses ⟨√m⟩² = 2.2. Summed over the polar modes, α is 3.14, and with a mean phonon of 19 meV the length √(ħ/2mω) is 9.7 Å. The polaron is bound by 61.3 meV, and its mass is 3.7. With the band's anisotropy, the coupling adds to the polaron's mass, to first order, as α = 4.91 would in a round band. By direction and band, the masses run from about 0.51 to 7.4 or more, so one mass stands for them only roughly. The band is no ellipsoid, and by a rough estimate its warping could change the polaron's mass by over a fifth. So the polaron's mass counts as no value.", "Each band within 0.12 eV of an edge is calculated out to 0.4 Å⁻¹ from it, and interpolated smoothly between the calculated directions. The conductivity mass is from the carriers' mean squared speed in those bands, by Boltzmann's weights. Their kT is set to two fifths of the phonons' energy, so that a parabolic band's current would be carried at that energy.", "For the coupling and the range of masses, a band is taken as a parabola in each direction, which understates α and the polaron's mass where it flattens further out. Where it doesn't reach the phonons' energy, the parabola is fitted where it comes nearest to that, and is rough. In the coupling, a split-off band counts by its Boltzmann factor at 300 K, or is left out if it's over 0.04 eV away and flat in some direction. A polaron's mass is the conductivity mass times the factor that Feynman's whole solution gives for the ellipsoid that best fits its band.", "With so narrow a calculated gap, ε∞ and a light band's mass can be far off, and the polarons' values with them."]}, "run_times": {"this_property": ["r²SCAN DFPT Γ-point phonons, permittivity and Born charges with their ground state (32 atoms, 20 k-points, further k-points of its own for the field's response): 3.1 min on 16 vCPUs (Intel Xeon).", "r²SCAN single point with band energies, 3 runs (32 atoms, 12 k-points): from 11 s (bands at 9 k-points) to 85 s (bands at 105 k-points) on 16 vCPUs (Intel Xeon), summing to 2.5 min.", "r²SCAN single point with band energies, 2 runs (32 atoms, 12 k-points, bands at 1 k-point): 39 to 41 s each on 4 vCPUs (Intel Xeon).", "Together these used 95 vCPU-minutes."]}}